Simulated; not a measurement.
{"formula": "WMo3B4", "space_group": "Imm2", "property": "Bader charges", "method": {"name": "r²SCAN, with Bader's analysis of the density", "program": "our DFT code", "known_error": "In our tests on over 100 crystals, our DFT code's and VASP's mean charges of an element differed by 0.01 e in the median, and by about 0.3 e at most, in perchlorates, where our DFT code's match a calculation with all the electrons."}, "notes": ["Sites are numbered by element in the order of the structure's list, and are given only where an element's atoms differ by 0.05 e or more.", "A Bader charge is not an oxidation state: in a salt it's usually smaller, and in an alloy it also counts how the atoms share the space.", "Our own script averages the atoms' charges, and gives any maximum of the density on a bond between two like atoms of a non-metal or metalloid to those atoms.", "Electrons between the atoms, as in an electride, count as an atom's unless the density has a maximum there.", "The values leave out spin–orbit coupling."], "values": {"mean_charges_e": {"W": 0.81, "Mo": 0.75, "B": -0.77}, "charges_of_unlike_sites_e": {"B1": -0.81, "B2": -0.75, "B3": -0.76, "B4": -0.75}, "mean_basin_volumes_Å3": {"W": 12.9, "Mo": 12.5, "B": 8.0}}, "structure": {"cell": {"a": 3.117, "b": 3.121, "c": 16.946}, "sites": [["W", "2a", 0, 0, 0], ["Mo", "2a", 0, 0, 0.3946], ["Mo", "2b", 0, 0.5, 0.2507], ["Mo", "2b", 0, 0.5, 0.6437], ["B", "2a", 0, 0, 0.5414], ["B", "2a", 0, 0, 0.8525], ["B", "2b", 0, 0.5, 0.1026], ["B", "2b", 0, 0.5, 0.7917]], "relaxed_in": "r²SCAN", "starting_structure": "a calculated one from the Open Quantum Materials Database"}, "ground_state": {"method": "r²SCAN", "program": "our DFT code", "energy_above_hull_meV_per_atom": 0, "magnetic_order": "none"}, "run_times": {"this_property": ["Our DFT code, r²SCAN single point with Bader charges (8 atoms, 1,024 k-points): 39 s on 4 vCPUs (AMD EPYC)."]}}